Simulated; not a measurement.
{"formula": "FeNb3Se10", "space_group": "Pm", "property": "magnetic ground state among collinear orders", "method": {"name": "r²SCAN+rVV10", "program": "dft", "known_error": "On metals of V to Ni other than oxides and halides in our tests, it told rightly whether a magnet has a net moment or is an antiferromagnet in 82 of 96, made strong magnets' net moments 14% too large on average, and gave moments to 13 of 22 that have no magnetic order. Its competing phases and elements may have used any of our builds. Put on one zero, their energies agreed within 0.13 meV per atom in nine of ten, but about one magnetic run in fifty ended in another state."}, "notes": ["The moments are spins alone, and a site's is that within a sphere whose radius is about 0.4 of its atom's shortest bond.", "A label such as Nb1 counts that element's sites, in the structure's order.", "The polarisation is averaged over about 0.1 eV.", "Moments that are too large can reverse the polarisation's sign, as they do in iron.", "In our tests, without rVV10, r²SCAN made most magnetic metals' net moments too large, a few by over half. A weak moment can be several times too large, and even a large one may not be real.", "Without a U, r²SCAN+rVV10 can turn an insulating sulfide or selenide with moments into a metal, as r²SCAN did GaV₄S₈ in our tests, though most such metals had no gap in HSE06 either."], "caution": "Some of these results are doubtful; see the notes after them.", "values": {"magnetic_order": "ferrimagnetic", "kind_of_order_is_decided_in_this_method": false, "net_moment_μB_per_formula_unit": 2.43, "magnetisation_T": 0.092, "site_moments_μB": {"Fe": 2.84, "Nb1": 0.05, "Nb2": -0.35, "Nb3": 0.04, "Se10": -0.06}, "spin_polarisation_at_fermi_level_percent": 40, "list_of_orders": [{"order": "spins opposed in none of the Fe–Fe pairs at 3.51 Å, all at 9.20 Å and none at 10.57 Å", "energy_meV_per_magnetic_atom": -2.2}, {"order": "spins opposed in none of the Fe–Fe pairs at 3.51 Å, none at 9.20 Å and all at 10.57 Å", "energy_meV_per_magnetic_atom": -1.6}, {"order": "spins opposed in none of the Fe–Fe pairs at 3.51 Å, all at 9.20 Å and all at 10.57 Å", "energy_meV_per_magnetic_atom": -0.5}, {"order": "parallel spins on Fe with Nb2 opposed", "energy_meV_per_magnetic_atom": 0}, {"order": "spins opposed in all of the Fe–Fe pairs at 3.51 Å, none at 9.20 Å and none at 10.57 Å", "energy_meV_per_magnetic_atom": 18.3}]}, "structure": {"cell": {"a": 9.205, "b": 3.506, "c": 10.568, "beta": 115.05}, "sites": [["Fe", "1a", 0, 0, 0], ["Nb", "1a", 0.2751, 0, 0.5551], ["Nb", "1b", 0.0925, 0.5, 0.8252], ["Nb", "1b", 0.8316, 0.5, 0.2777], ["Se", "1a", 0.0475, 0, 0.2852], ["Se", "1a", 0.3084, 0, 0.8247], ["Se", "1a", 0.5988, 0, 0.149], ["Se", "1a", 0.7084, 0, 0.3954], ["Se", "1a", 0.8706, 0, 0.7378], ["Se", "1b", 0.059, 0.5, 0.5498], ["Se", "1b", 0.2094, 0.5, 0.0832], ["Se", "1b", 0.391, 0.5, 0.4325], ["Se", "1b", 0.5112, 0.5, 0.6775], ["Se", "1b", 0.8059, 0.5, 1.0082]], "relaxed_in": "r²SCAN+rVV10", "starting_structure": "a calculated one from the Materials Project"}, "ground_state": {"method": "r²SCAN+rVV10", "program": "dft", "energy_above_hull_meV_per_atom": 17}, "notes_on_the_results": {"notes": ["By their coarse meshes of k-points, the list's energies can be several meV off.", "The magnetic order is undecided, since the lowest states are too close to rank with confidence. One of them has opposed spins and no net moment, and the values are for another.", "This is the lowest state found from 12 collinear starts. The list's distances and energies, per Fe, are from rougher runs with fewer k-points, on the structure relaxed from parallel spins. With the two compared states relaxed and with the full k-points, the best other state whose large spins aren't parallel lies 1.4 meV per Fe higher. The list leaves out further states, from +21 up."]}}